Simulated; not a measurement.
{"series": "Interstitials in monolayer HfS₂", "what_changes": "what is put in", "about": "These values are gathered from the members' own records, and the series may have further members that aren't given here. A pair of members is compared in the methods that have both. The methods disagree on it if two put it in opposite orders, each by more than any stated margin, and it's otherwise too close to tell if one is within that margin. Signs are counted likewise. A percentage is null where the mean size is within the margin. Agreement between methods doesn't show that they're right.", "quantities": [{"quantity": "the neutral defect's formation energy, with every element from its own phase, in eV", "methods_and_checks": ["Plane-wave DFT, of single defects or pairs in free-standing monolayers, in cells of 72 to 252 sites at Γ, with no spin–orbit coupling. Each charge's lowest shape and spin was searched for, and charged cells are corrected to a lone defect. HSE06, r²SCAN+rVV10 and rev-vdW-DF2 are relaxed on their own lattices. The screened hybrid, whose exact exchange follows the sheet's screening, is a single point on HSE06's structure. X_Y is X on a site of Y, v a vacancy, ad an adatom and i an interstitial. The levels missed their lab check, by about 15% of the gap against 12 that were measured on substrates, and ordered those no better than chance. HSE06's type of doping was right in 24 of 26 cases. No formation energy was checked against a measurement."], "members": [{"member": "B_i", "note": "The defect overlaps its images, so this value depends on the cell's size. In r²SCAN+rVV10 it moves by +0.15 eV from Γ to the zone's boundary. In r²SCAN+rVV10 and rev-vdW-DF2 a carrier spreads over the cell, unlike in HSE06.", "HSE06": 3.31, "r²SCAN+rVV10": 3.23, "rev-vdW-DF2": 2.81}, {"member": "C_i", "note": "At the charge 0 the same atoms were 0.2 eV lower as another defect, in HSE06, which isn't counted.", "HSE06": 4.19, "r²SCAN+rVV10": 4.19, "rev-vdW-DF2": 3.9}, {"member": "N_i", "note": "A carrier spreads over the cell, so this value depends on the cell's size. In r²SCAN+rVV10 it moves by +0.22 eV from Γ to the zone's boundary. At the charge 0 the same atoms were 0.4 eV lower as another defect, in HSE06, which isn't counted.", "HSE06": 2.31, "r²SCAN+rVV10": 1.78, "rev-vdW-DF2": 1.42}, {"member": "O_i", "note": "At the charge 0, r²SCAN+rVV10 has another shape or spin than HSE06, and rev-vdW-DF2 starts from that. At the charge 0 the same atoms were 0.7 eV lower as another defect, in HSE06, which isn't counted.", "HSE06": -0.76, "r²SCAN+rVV10": -0.96, "rev-vdW-DF2": -1.09}, {"member": "Al_i", "note": "A carrier spreads over the cell, so this value depends on the cell's size. In r²SCAN+rVV10 it moves by +0.12 eV from Γ to the zone's boundary. At the charge 0 the same atoms were 1.3 eV lower as another defect, in HSE06, which isn't counted.", "HSE06": 2.71, "r²SCAN+rVV10": 2.67, "rev-vdW-DF2": 2.28}, {"member": "Si_i", "note": "A carrier spreads over the cell, so this value depends on the cell's size. In r²SCAN+rVV10 it moves by +0.16 eV from Γ to the zone's boundary. At the charge 0 the same atoms were 1.1 eV lower as another defect, in HSE06, which isn't counted.", "HSE06": 3.7, "r²SCAN+rVV10": 3.48, "rev-vdW-DF2": 2.94}, {"member": "S_i", "note": "At the charge 0 the same atoms were 2.8 eV lower as another defect, in HSE06, which isn't counted. The defect bends or strains the whole cell, so its energies depend on the cell's size, and a substrate would change them.", "HSE06": 3.71, "r²SCAN+rVV10": 3.94, "rev-vdW-DF2": 3.55}, {"member": "Ti_i", "note": "The defect overlaps its images, so this value depends on the cell's size. In r²SCAN+rVV10 it moves by +0.17 eV from Γ to the zone's boundary. In r²SCAN+rVV10 and rev-vdW-DF2 a carrier spreads over the cell, unlike in HSE06. At the charge 0, r²SCAN+rVV10 has another shape or spin than HSE06, and rev-vdW-DF2 starts from that. At the charge 0 the same atoms were 1.0 eV lower as another defect, in HSE06, which isn't counted.", "HSE06": 1.63, "r²SCAN+rVV10": 1.75, "rev-vdW-DF2": 1.47}, {"member": "V_i", "note": "Its reservoir is a metal that HSE06 suits poorly. In rev-vdW-DF2 a carrier spreads over the cell, unlike in HSE06. At the charge 0 the same atoms were 1.0 eV lower as another defect, in HSE06, which isn't counted.", "HSE06": 1.9, "r²SCAN+rVV10": 2.43, "rev-vdW-DF2": 2.4}, {"member": "Cr_i", "note": "Its reservoir is a metal that HSE06 suits poorly. A carrier spreads over the cell, so this value depends on the cell's size. In r²SCAN+rVV10 it moves by +0.14 eV from Γ to the zone's boundary. At the charge 0 the same atoms were 1.8 eV lower as another defect, in HSE06, which isn't counted.", "HSE06": 2.78, "r²SCAN+rVV10": 2.9, "rev-vdW-DF2": 2.85}, {"member": "Co_i", "note": "Its reservoir is a metal that HSE06 suits poorly. At the charge 0 the same atoms were 0.2 eV lower as another defect, in HSE06, which isn't counted.", "HSE06": 1.04, "r²SCAN+rVV10": 1.33, "rev-vdW-DF2": 1.24}, {"member": "Mo_i", "note": "At the charge 0 the same atoms were 0.6 eV lower as another defect, in HSE06, which isn't counted.", "HSE06": 3.21, "r²SCAN+rVV10": 3.44, "rev-vdW-DF2": 3.06}, {"member": "Ru_i", "note": "Its reservoir is a metal that HSE06 suits poorly. At the charge 0 the same atoms were 0.8 eV lower as another defect, in HSE06, which isn't counted.", "HSE06": 2.29, "r²SCAN+rVV10": 2.81, "rev-vdW-DF2": 2.57}, {"member": "Hf_i", "note": "The defect overlaps its images, so this value depends on the cell's size. In r²SCAN+rVV10 it moves by +0.19 eV from Γ to the zone's boundary. In r²SCAN+rVV10 and rev-vdW-DF2 a carrier spreads over the cell, unlike in HSE06. At the charge 0, r²SCAN+rVV10 has another shape or spin than HSE06, and rev-vdW-DF2 starts from that. At the charge 0 the same atoms were 0.4 eV lower as another defect, in HSE06, which isn't counted.", "HSE06": 2.14, "r²SCAN+rVV10": 2.17, "rev-vdW-DF2": 1.81}, {"member": "W_i", "note": "The defect overlaps its images, so this value depends on the cell's size. In r²SCAN+rVV10 it moves by +0.12 eV from Γ to the zone's boundary. At the charge 0 the same atoms were 0.3 eV lower as another defect, in HSE06, which isn't counted.", "HSE06": 4.12, "r²SCAN+rVV10": 4.28, "rev-vdW-DF2": 3.76}, {"member": "Re_i", "note": "Its reservoir is a metal that HSE06 suits poorly. At the charge 0 the same atoms were 0.1 eV lower as another defect, in HSE06, which isn't counted.", "HSE06": 3.9, "r²SCAN+rVV10": 4.18, "rev-vdW-DF2": 3.83}], "agreement": {"margin": 0.1, "all methods": {"on_each_member's_sign": {"agree": 16, "disagree": 0}, "on_each_pair's_order": {"agree": 103, "disagree": 6, "too_close_to_tell": 11}}, "r²SCAN+rVV10 against HSE06": {"on_each_member's_sign": {"agree": 16, "disagree": 0}, "on_each_pair's_order": {"agree": 106, "disagree": 4, "too_close_to_tell": 10}, "mean_difference": 0.09, "mean_absolute_difference_as_percent_of_the_mean_size": 8.2, "mean_absolute_difference_in_changes_between_members_as_percent_of_their_mean_size": 21.6}, "rev-vdW-DF2 against HSE06": {"on_each_member's_sign": {"agree": 16, "disagree": 0}, "on_each_pair's_order": {"agree": 104, "disagree": 6, "too_close_to_tell": 10}, "mean_difference": -0.211, "mean_absolute_difference_as_percent_of_the_mean_size": 12.5, "mean_absolute_difference_in_changes_between_members_as_percent_of_their_mean_size": 28.8}}}, {"quantity": "the (+1/0) level, in eV above the middle of each method's own gap", "methods_and_checks": ["Plane-wave DFT, of single defects or pairs in free-standing monolayers, in cells of 72 to 252 sites at Γ, with no spin–orbit coupling. Each charge's lowest shape and spin was searched for, and charged cells are corrected to a lone defect. HSE06, r²SCAN+rVV10 and rev-vdW-DF2 are relaxed on their own lattices. The screened hybrid, whose exact exchange follows the sheet's screening, is a single point on HSE06's structure. X_Y is X on a site of Y, v a vacancy, ad an adatom and i an interstitial. The levels missed their lab check, by about 15% of the gap against 12 that were measured on substrates, and ordered those no better than chance. HSE06's type of doping was right in 24 of 26 cases. No formation energy was checked against a measurement."], "members": [{"member": "B_i", "note": "HSE06's gap is 2.18 eV. In r²SCAN+rVV10, rev-vdW-DF2 and r²SCAN+rVV10 with spin–orbit coupling a carrier spreads over the cell, unlike in HSE06. At the charge +1, r²SCAN+rVV10 has another shape or spin than HSE06, and rev-vdW-DF2 starts from that.", "HSE06": 0.75, "screened hybrid": 0.76, "r²SCAN+rVV10": 0.56, "rev-vdW-DF2": 0.37}, {"member": "C_i", "note": "HSE06's gap is 2.18 eV. At the charge +1 the same atoms were 0.4 eV lower as another defect, in r²SCAN+rVV10's rough search, which isn't counted. At the charge 0 the same atoms were 0.2 eV lower as another defect, in HSE06, which isn't counted. In HSE06 the charge +1 is never the lowest (negative U).", "HSE06": -0.31, "screened hybrid": -0.37, "r²SCAN+rVV10": -0.36, "rev-vdW-DF2": -0.36}, {"member": "N_i", "note": "HSE06's gap is 2.18 eV. A carrier spreads over the cell at one of the two charges, so this value depends on the cell's size. In r²SCAN+rVV10 it moves by +0.14 eV from Γ to the zone's boundary. At the charge 0 the same atoms were 0.4 eV lower as another defect, in HSE06, which isn't counted. In HSE06 the charge 0 is never the lowest (negative U).", "HSE06": -0.31, "screened hybrid": -0.44, "r²SCAN+rVV10": -0.77, "rev-vdW-DF2": -0.91}, {"member": "O_i", "note": "HSE06's gap is 2.18 eV. In HSE06 the perfect sheet's own level for trapped holes is deeper than this one or within 0.2 eV of it, so in this step the defect holds them little better, if at all. At the charge 0, r²SCAN+rVV10 has another shape or spin than HSE06, and rev-vdW-DF2 starts from that. At the charge +1 the carrier is lower when spread over the cell in r²SCAN+rVV10, where a higher state that holds it is counted. At the charge +1 the same atoms were 1.1 eV lower as another defect, in r²SCAN+rVV10's rough search, which isn't counted. At the charge 0 the same atoms were 0.7 eV lower as another defect, in HSE06, which isn't counted. In HSE06 the charge +1 is never the lowest (negative U).", "HSE06": -1.17, "screened hybrid": -1.19, "r²SCAN+rVV10": -1.21}, {"member": "Al_i", "note": "HSE06's gap is 2.18 eV. A carrier spreads over the cell, so this is a shallow, band-like level whose depth is mostly set by the cell's size, above all in the screened hybrid. In r²SCAN+rVV10 it moves by +0.05 eV from Γ to the zone's boundary. At the charge 0 the same atoms were 1.3 eV lower as another defect, in HSE06, which isn't counted.", "HSE06": 0.84, "screened hybrid": 0.87, "r²SCAN+rVV10": 0.6, "rev-vdW-DF2": 0.41}, {"member": "Si_i", "note": "HSE06's gap is 2.18 eV. A carrier spreads over the cell, so this is a shallow, band-like level whose depth is mostly set by the cell's size, above all in the screened hybrid. In r²SCAN+rVV10 it moves by +0.04 eV from Γ to the zone's boundary. At the charge +1 the same atoms were 0.8 eV lower as another defect, in r²SCAN+rVV10's rough search, which isn't counted. At the charge 0 the same atoms were 1.1 eV lower as another defect, in HSE06, which isn't counted.", "HSE06": 0.8, "screened hybrid": 0.82, "r²SCAN+rVV10": 0.57, "rev-vdW-DF2": 0.38}, {"member": "S_i", "note": "Its atoms didn't stay as named."}, {"member": "Ti_i", "note": "HSE06's gap is 2.18 eV. In r²SCAN+rVV10, rev-vdW-DF2 and r²SCAN+rVV10 with spin–orbit coupling a carrier spreads over the cell, unlike in HSE06. At the charge 0, r²SCAN+rVV10 has another shape or spin than HSE06, and rev-vdW-DF2 starts from that. At the charge +1 the same atoms were 0.6 eV lower as another defect, in r²SCAN+rVV10's rough search, which isn't counted. At the charge 0 the same atoms were 1.0 eV lower as another defect, in HSE06, which isn't counted.", "HSE06": 0.78, "screened hybrid": 0.76, "r²SCAN+rVV10": 0.61, "rev-vdW-DF2": 0.41}, {"member": "V_i", "note": "HSE06's gap is 2.18 eV. In rev-vdW-DF2 a carrier spreads over the cell, unlike in HSE06. At the charge +1 the same atoms were 0.3 eV lower as another defect, in r²SCAN+rVV10's rough search, which isn't counted. At the charge 0 the same atoms were 1.0 eV lower as another defect, in HSE06, which isn't counted.", "HSE06": 0.82, "screened hybrid": 0.76, "r²SCAN+rVV10": 0.59, "rev-vdW-DF2": 0.39}, {"member": "Cr_i", "note": "HSE06's gap is 2.18 eV. A carrier spreads over the cell, so this is a shallow, band-like level whose depth is mostly set by the cell's size, above all in the screened hybrid. In r²SCAN+rVV10 it moves by +0.05 eV from Γ to the zone's boundary. At the charge +1 the same atoms were 1.4 eV lower as another defect, in r²SCAN+rVV10's rough search, which isn't counted. At the charge 0 the same atoms were 1.8 eV lower as another defect, in HSE06, which isn't counted.", "HSE06": 0.85, "screened hybrid": 0.88, "r²SCAN+rVV10": 0.61, "rev-vdW-DF2": 0.42}, {"member": "Co_i", "note": "Its atoms didn't stay as named."}, {"member": "Mo_i", "note": "HSE06's gap is 2.18 eV. At the charge 0 the same atoms were 0.6 eV lower as another defect, in HSE06, which isn't counted.", "HSE06": 0.33, "screened hybrid": 0.32, "r²SCAN+rVV10": 0.21, "rev-vdW-DF2": 0.06}, {"member": "Ru_i", "note": "HSE06's gap is 2.18 eV. At the charge 0 the same atoms were 0.8 eV lower as another defect, in HSE06, which isn't counted.", "HSE06": -0.09, "screened hybrid": -0.14, "r²SCAN+rVV10": -0.22, "rev-vdW-DF2": -0.36}, {"member": "Hf_i", "note": "HSE06's gap is 2.18 eV. In r²SCAN+rVV10, rev-vdW-DF2 and r²SCAN+rVV10 with spin–orbit coupling a carrier spreads over the cell, unlike in HSE06. At the charge 0, r²SCAN+rVV10 has another shape or spin than HSE06, and rev-vdW-DF2 starts from that. At the charge 0 the same atoms were 0.4 eV lower as another defect, in HSE06, which isn't counted.", "HSE06": 0.75, "screened hybrid": 0.73, "r²SCAN+rVV10": 0.61, "rev-vdW-DF2": 0.41}, {"member": "W_i", "note": "HSE06's gap is 2.18 eV. At the charge 0 the same atoms were 0.3 eV lower as another defect, in HSE06, which isn't counted.", "HSE06": 0.34, "screened hybrid": 0.32, "r²SCAN+rVV10": 0.23, "rev-vdW-DF2": 0.09}, {"member": "Re_i", "note": "HSE06's gap is 2.18 eV. At the charge 0 the same atoms were 0.1 eV lower as another defect, in HSE06, which isn't counted.", "HSE06": 0.36, "screened hybrid": 0.26, "r²SCAN+rVV10": 0.2, "rev-vdW-DF2": 0.2}], "agreement": {"margin": 0.1, "all methods": {"on_each_member's_sign": {"agree": 11, "disagree": 0, "too_close_to_tell": 3}, "on_each_pair's_order": {"agree": 65, "disagree": 0, "too_close_to_tell": 26}}, "screened hybrid against HSE06": {"on_each_member's_sign": {"agree": 13, "disagree": 0, "too_close_to_tell": 1}, "on_each_pair's_order": {"agree": 66, "disagree": 0, "too_close_to_tell": 25}, "mean_difference": -0.0286, "mean_absolute_difference_as_percent_of_the_mean_size": 6.8, "mean_absolute_difference_in_changes_between_members_as_percent_of_their_mean_size": 8.3}, "r²SCAN+rVV10 against HSE06": {"on_each_member's_sign": {"agree": 13, "disagree": 0, "too_close_to_tell": 1}, "on_each_pair's_order": {"agree": 66, "disagree": 0, "too_close_to_tell": 25}, "mean_difference": -0.179, "mean_absolute_difference_as_percent_of_the_mean_size": 29.5, "mean_absolute_difference_in_changes_between_members_as_percent_of_their_mean_size": 17.2}, "rev-vdW-DF2 against HSE06": {"on_each_member's_sign": {"agree": 10, "disagree": 0, "too_close_to_tell": 3}, "on_each_pair's_order": {"agree": 52, "disagree": 0, "too_close_to_tell": 26}, "mean_difference": -0.338, "mean_absolute_difference_as_percent_of_the_mean_size": 60.0, "mean_absolute_difference_in_changes_between_members_as_percent_of_their_mean_size": 32.5}}}, {"quantity": "the (0/-1) level, in eV above the middle of each method's own gap", "methods_and_checks": ["Plane-wave DFT, of single defects or pairs in free-standing monolayers, in cells of 72 to 252 sites at Γ, with no spin–orbit coupling. Each charge's lowest shape and spin was searched for, and charged cells are corrected to a lone defect. HSE06, r²SCAN+rVV10 and rev-vdW-DF2 are relaxed on their own lattices. The screened hybrid, whose exact exchange follows the sheet's screening, is a single point on HSE06's structure. X_Y is X on a site of Y, v a vacancy, ad an adatom and i an interstitial. The levels missed their lab check, by about 15% of the gap against 12 that were measured on substrates, and ordered those no better than chance. HSE06's type of doping was right in 24 of 26 cases. No formation energy was checked against a measurement."], "members": [{"member": "B_i", "note": "HSE06's gap is 2.18 eV. In r²SCAN+rVV10, rev-vdW-DF2 and r²SCAN+rVV10 with spin–orbit coupling a carrier spreads over the cell, unlike in HSE06.", "HSE06": 0.98, "screened hybrid": 0.88, "r²SCAN+rVV10": 0.89, "rev-vdW-DF2": 0.83}, {"member": "C_i", "note": "HSE06's gap is 2.18 eV. At the charge -1 the carrier is lower when spread over the cell in HSE06 and r²SCAN+rVV10, where a higher state that holds it is counted. At the charge 0 the same atoms were 0.2 eV lower as another defect, in HSE06, which isn't counted. At the charge -1 the same atoms were 1.6 eV lower as another defect, in HSE06, which isn't counted.", "HSE06": 1.44, "screened hybrid": 1.33, "r²SCAN+rVV10": 1.22, "rev-vdW-DF2": 1.14}, {"member": "N_i", "note": "HSE06's gap is 2.18 eV. A carrier spreads over the cell, so this is a shallow, band-like level whose depth is mostly set by the cell's size, above all in the screened hybrid. In r²SCAN+rVV10 it moves by -0.14 eV from Γ to the zone's boundary. At the charge 0 the same atoms were 0.4 eV lower as another defect, in HSE06, which isn't counted. In HSE06 the charge 0 is never the lowest (negative U).", "HSE06": -0.85, "screened hybrid": -0.88, "r²SCAN+rVV10": -0.61, "rev-vdW-DF2": -0.41}, {"member": "O_i", "note": "HSE06's gap is 2.18 eV. A carrier spreads over the cell at one of the two charges, so this value depends on the cell's size. In r²SCAN+rVV10 it moves by +0.12 eV from Γ to the zone's boundary. At the charge 0, r²SCAN+rVV10 has another shape or spin than HSE06, and rev-vdW-DF2 starts from that. At the charge -1 the carrier is lower when spread over the cell in r²SCAN+rVV10, where a higher state that holds it is counted. At the charge 0 the same atoms were 0.7 eV lower as another defect, in HSE06, which isn't counted. In HSE06 the charge -1 is never the lowest (negative U).", "HSE06": 1.58, "screened hybrid": 1.45, "r²SCAN+rVV10": 1.12, "rev-vdW-DF2": 0.78}, {"member": "Al_i", "note": "No such level was found in or near the gap."}, {"member": "Si_i", "note": "HSE06's gap is 2.18 eV. A carrier spreads over the cell at one of the two charges, so this value depends on the cell's size. In r²SCAN+rVV10 it moves by +0.01 eV from Γ to the zone's boundary. At the charge -1 the carrier is lower when spread over the cell in HSE06, where a higher state that holds it is counted. At the charge 0 the same atoms were 1.1 eV lower as another defect, in HSE06, which isn't counted. At the charge -1 the same atoms were 0.8 eV lower as another defect, in r²SCAN+rVV10's rough search, which isn't counted.", "HSE06": 1.28, "screened hybrid": 1.17, "r²SCAN+rVV10": 1.36}, {"member": "S_i", "note": "Its atoms didn't stay as named."}, {"member": "Ti_i", "note": "No such level was found in or near the gap."}, {"member": "V_i", "note": "HSE06's gap is 2.18 eV. At the charge -1 the carrier is lower when spread over the cell in HSE06, where a higher state that holds it is counted. At the charge 0 the same atoms were 1.0 eV lower as another defect, in HSE06, which isn't counted. At the charge -1 the same atoms were 0.8 eV lower as another defect, in r²SCAN+rVV10's rough search, which isn't counted.", "HSE06": 1.34, "screened hybrid": 1.3}, {"member": "Cr_i", "note": "No such level was found in or near the gap."}, {"member": "Co_i", "note": "No such level was found in or near the gap."}, {"member": "Mo_i", "note": "HSE06's gap is 2.18 eV. At the charge 0 the same atoms were 0.6 eV lower as another defect, in HSE06, which isn't counted.", "HSE06": 1.17, "screened hybrid": 1.09, "r²SCAN+rVV10": 1.01}, {"member": "Ru_i", "note": "HSE06's gap is 2.18 eV. At the charge 0 the same atoms were 0.8 eV lower as another defect, in HSE06, which isn't counted.", "HSE06": 1.01, "screened hybrid": 0.92, "r²SCAN+rVV10": 0.88, "rev-vdW-DF2": 0.84}, {"member": "Hf_i", "note": "No such level was found in or near the gap."}, {"member": "W_i", "note": "HSE06's gap is 2.18 eV. At the charge 0 the same atoms were 0.3 eV lower as another defect, in HSE06, which isn't counted.", "HSE06": 1.22, "screened hybrid": 1.14, "r²SCAN+rVV10": 1.06}, {"member": "Re_i", "note": "HSE06's gap is 2.18 eV. At the charge 0 the same atoms were 0.1 eV lower as another defect, in HSE06, which isn't counted.", "HSE06": 0.66, "screened hybrid": 0.62, "r²SCAN+rVV10": 0.56, "rev-vdW-DF2": 0.44}], "agreement": {"margin": 0.1, "all methods": {"on_each_member's_sign": {"agree": 10, "disagree": 0}, "on_each_pair's_order": {"agree": 33, "disagree": 3, "too_close_to_tell": 9}}, "screened hybrid against HSE06": {"on_each_member's_sign": {"agree": 10, "disagree": 0}, "on_each_pair's_order": {"agree": 39, "disagree": 0, "too_close_to_tell": 6}, "mean_difference": -0.081, "mean_absolute_difference_as_percent_of_the_mean_size": 7.0, "mean_absolute_difference_in_changes_between_members_as_percent_of_their_mean_size": 6.0}, "r²SCAN+rVV10 against HSE06": {"on_each_member's_sign": {"agree": 9, "disagree": 0}, "on_each_pair's_order": {"agree": 29, "disagree": 2, "too_close_to_tell": 5}, "mean_difference": -0.111, "mean_absolute_difference_as_percent_of_the_mean_size": 16.1, "mean_absolute_difference_in_changes_between_members_as_percent_of_their_mean_size": 30.3}, "rev-vdW-DF2 against HSE06": {"on_each_member's_sign": {"agree": 6, "disagree": 0}, "on_each_pair's_order": {"agree": 11, "disagree": 1, "too_close_to_tell": 3}, "mean_difference": -0.2, "mean_absolute_difference_as_percent_of_the_mean_size": 31.9, "mean_absolute_difference_in_changes_between_members_as_percent_of_their_mean_size": 46.1}}}]}